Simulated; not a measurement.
{"formula": "CdZn4Se5", "space_group": "I-4m2", "property": "phonon spectrum", "method": {"name": "harmonic phonons by finite displacements in r²SCAN", "program": "The DFT code for the forces and phonopy 4.13 for the dynamical matrices, with our own scripts for the force constants, their interpolation and the sums", "known_error": "In our tests of r²SCAN on insulators without moments, the highest optical frequency at Γ, without any longitudinal shift, was typically 1.3% from the measured one (91 crystals) and the entropy at 298 K 1.2% (62), with nine in ten within about 6 and 4%, but one soft polar mode was 30% too low. Those tests had phonopy's usual interpolation, and not this one, which hasn't been tested against measurement. It's least sure for the softest sound waves, which it can make too stiff or too soft, and so for the displacements, above all in layers, chains or molecules."}, "notes": ["The force constants are from frozen waves at 4 distinct wavevectors, on a superlattice that is at least 8 Å across. One further wave was calculated apart, and the interpolation doesn't use it.", "The LO–TO splitting is from Born charges and ε∞ found by perturbation theory with r²SCAN.", "The optical frequencies at Γ are without the shift of the longitudinal modes.", "On a superlattice under 10 Å across the displacements may be off by 5% or more, since it has few of the long waves on which they rest.", "The sums over the modes are given whether or not the crystal survives to each temperature, and leave out anharmonicity and thermal expansion.", "An instability between the calculated wavevectors could be missed, as could a weak one to a uniform strain.", "The Debye temperature is that of a Debye spectrum with the same mean frequency, and can lie far from the usual one, which rests on the sound waves.", "Wavevectors q are in the reciprocal axes of the conventional cell.", "The remaining notes are on the crystal's structure and ground state.", "The gap in r²SCAN is typically 20 to 30% too narrow, by our tests."], "caution": "The crystal's structure or ground state is in some doubt; see the notes after the results.", "values": {"has_imaginary_modes": false, "highest_frequency_cm-1": 241, "optical_frequencies_at_gamma_cm-1": [42, 42, 51, 51, 63, 63, 71, 71, 87, 91, 158, 166, 175, 175, 196, 200, 200, 201, 201, 204, 204, 206, 206, 208, 213, 233, 236], "highest_longitudinal_frequency_at_gamma_cm-1": 241, "frequencies_at_zone_boundary_cm-1": {"q = (0, 0, 1)": [26, 26, 29, 29, 44, 47, 52, 52, 65, 65, 71, 71, 125, 132, 175, 175, 186, 191, 200, 200, 202, 202, 203, 203, 207, 207, 222, 227, 238, 241], "q = (1/2, 0, 1/2)": [37, 49, 50, 57, 58, 61, 62, 65, 78, 81, 131, 141, 149, 160, 165, 174, 192, 198, 200, 202, 202, 203, 203, 203, 203, 207, 210, 211, 218, 218], "q = (1/2, 1/2, 0)": [50, 60, 62, 72, 75, 78, 81, 81, 86, 90, 161, 163, 175, 179, 182, 183, 186, 190, 190, 193, 202, 202, 202, 206, 206, 207, 207, 209, 214, 214]}, "dispersion_cm-1": {"(ζ, 0, 0)": {"ζ = 0": [0, 0, 0, 42, 42, 51, 51, 63, 63, 71, 71, 87, 91, 158, 166, 175, 179, 196, 200, 201, 201, 204, 204, 206, 206, 208, 213, 233, 236, 240], "ζ = 1/2*": [37, 50, 50, 54, 58, 61, 62, 68, 75, 82, 131, 141, 147, 161, 164, 174, 192, 198, 200, 202, 202, 203, 203, 203, 203, 207, 209, 213, 217, 219], "ζ = 1": [26, 26, 29, 29, 44, 47, 52, 52, 65, 65, 71, 71, 125, 132, 175, 175, 186, 191, 200, 200, 202, 202, 203, 203, 207, 207, 222, 227, 238, 241]}, "(ζ, ζ, 0)": {"ζ = 0": [0, 0, 0, 42, 42, 51, 51, 63, 63, 71, 71, 87, 91, 158, 166, 175, 179, 196, 200, 201, 201, 204, 204, 206, 206, 208, 213, 233, 236, 240], "ζ = 1/4*": [45, 45, 48, 55, 66, 69, 81, 87, 96, 96, 110, 124, 131, 157, 165, 181, 184, 192, 194, 200, 202, 205, 206, 207, 208, 210, 211, 212, 215, 229], "ζ = 1/2": [50, 60, 62, 72, 75, 78, 81, 81, 86, 90, 161, 163, 175, 179, 182, 183, 186, 190, 190, 193, 202, 202, 202, 206, 206, 207, 207, 209, 214, 214]}, "(0, 0, ζ)": {"ζ = 0": [0, 0, 0, 42, 42, 51, 51, 63, 63, 71, 71, 87, 91, 158, 166, 175, 175, 200, 200, 201, 201, 204, 204, 206, 206, 206, 213, 232, 236, 241], "ζ = 1/2*": [14, 14, 23, 37, 37, 51, 51, 64, 64, 68, 71, 71, 109, 146, 175, 175, 176, 200, 200, 200, 201, 201, 204, 204, 207, 207, 218, 230, 237, 241], "ζ = 1": [26, 26, 29, 29, 44, 47, 52, 52, 65, 65, 71, 71, 125, 132, 175, 175, 186, 191, 200, 200, 202, 202, 203, 203, 207, 207, 222, 227, 238, 241]}}, "density_of_states": {"bin_width_cm-1": 20, "percent_of_modes": [0, 3, 12, 12, 8, 2, 3, 6, 7, 11, 32, 4, 0]}, "mean_frequency_cm-1": 147, "mean_frequency_by_element_cm-1": {"Cd": 103, "Zn": 145, "Se": 157}, "debye_temperature_of_the_mean_frequency_K": 282, "widest_gap_cm-1": 0, "zero_point_energy_meV_per_atom": 27.3, "vibrational_free_energy_meV_per_atom": {"50 K": 26, "100 K": 21, "200 K": -1, "298 K": -35, "600 K": -182, "1000 K": -437}, "vibrational_entropy_J_per_K_mol_atoms": {"50 K": 5.4, "100 K": 14.4, "200 K": 28.3, "298 K": 37.6, "600 K": 54.6, "1000 K": 67.2}, "isochoric_heat_capacity_J_per_K_mol_atoms": {"50 K": 8.8, "100 K": 17.1, "200 K": 22.4, "298 K": 23.8, "600 K": 24.6, "1000 K": 24.8}, "isochoric_specific_heat_at_298_K_J_per_g_K": 0.309, "mean_on_site_force_constant_N_per_m": {"Cd": 96, "Zn": 96, "Se": 133}, "rms_displacement_along_one_axis_at_298_K_Å": {"Cd": 0.132, "Zn": 0.118, "Se": 0.104}, "rms_displacement_along_one_axis_at_0_K_Å": {"Cd": 0.046, "Zn": 0.049, "Se": 0.043}, "rms_displacement_by_axis_at_298_K_Å": {"Cd": {"c": 0.127, "perpendicular to c": 0.134}, "Zn": {"c": 0.121, "perpendicular to c": 0.116}, "Se": {"c": 0.106, "perpendicular to c": 0.103}}}, "structure": {"cell": {"a": 4.057, "c": 28.986}, "sites": [["Cd", "2a", 0, 0, 0], ["Zn", "4e", 0, 0, 0.2019], ["Zn", "4e", 0, 0, 0.3944], ["Se", "2c", 0, 0.5, 0.25], ["Se", "4f", 0, 0.5, 0.0578], ["Se", "4f", 0, 0.5, 0.6537]], "relaxed_in": "r²SCAN", "starting_structure": "a calculated one from the Materials Project"}, "ground_state": {"method": "r²SCAN", "program": "dft", "energy_above_hull_meV_per_atom": 9, "magnetic_order": "none"}, "notes_on_the_results": {"notes": ["For the interpolation, each force constant, apart from the dipoles' part, which is summed by Ewald's method, is shared among its pair's periodic images, with weights that fall as the seventh power of their distance, and the shares are then adjusted to meet Born and Huang's conditions of rotational invariance and zero stress. That leaves the modes at the superlattice's own wavevectors as they were calculated.", "Calculated apart, the lowest mode is 34 cm⁻¹ at q = (1/8, 1/8, 0), where the interpolation gives 29.", "The zone's boundary is listed only where a wave doubles the cell. The softest mode there has 49% of its kinetic energy on Se, 37% on Zn and 13% on Cd, and moves the atoms mostly perpendicular to c.", "The spectrum has no gap wider than 6 cm⁻¹.", "The dispersion's lines are in the reciprocal axes of the conventional cell, and run from Γ up to the wave that doubles the primitive cell. A point with * is interpolated, which is least sure for the lowest branches, and can make a real mode imaginary, or an imaginary one real. At ζ = 0 the longitudinal modes have their shift for that direction. On a superlattice under 10 Å across, a low mode with * can be off by half or more, as one was in our test of HfVGe.", "The remaining notes are on the crystal's structure and ground state.", "Learned potentials relaxed some other structures of this formula and put them higher, and DFT didn't calculate them, so one may still be lower."]}, "run_times": {"this_property": ["r²SCAN single point, 2 runs (10 atoms): 30 s (200 k-points) and 32 s (160 k-points) on 4 vCPUs (AMD EPYC).", "r²SCAN single point, 55 runs: from 15 s (10 atoms, 200 k-points) to 2.8 min (80 atoms, 20 k-points) on 16 vCPUs (AMD EPYC), summing to 50 min.", "r²SCAN DFPT permittivity and Born charges with their ground state (10 atoms, 81 k-points, 200-point k-mesh for the density and further k-points of its own for the field's response): 48 s on 16 vCPUs (AMD EPYC).", "phonopy, phonon spectrum and thermal properties from given force constants (10 atoms): 2 s on 4 vCPUs (AMD EPYC).", "phonopy, phonon spectrum and thermal properties from given force constants (10 atoms): 14 s on 1 vCPU (Intel Xeon).", "phonopy, phonon density of states from given force constants (10 atoms): 5 s on 1 vCPU (Intel Xeon).", "phonopy, phonon dispersion from given force constants (10 atoms): 1 s on 1 vCPU (Intel Xeon).", "Together these used 14 vCPU-hours."]}}